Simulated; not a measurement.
{"formula": "Co3(P2O7)2", "space_group": "P-1", "property": "magnetic ground state among collinear orders", "method": {"name": "r²SCAN+U (U = 2.3 eV on Co)", "program": "dft", "known_error": "On oxides and halides with a U in our tests, it told rightly whether a magnet has a net moment or is an antiferromagnet in 158 of 184, missed measured ordered moments by 0.3 μB on average, and gave an order to 10 of 11 that really have none. Its competing phases and elements may have used any of our builds. Put on one zero, their energies agreed within 0.13 meV per atom in nine of ten, but about one magnetic run in fifty ended in another state."}, "notes": ["The moments are spins alone, and a site's is that within a sphere whose radius is about 0.4 of its atom's shortest bond.", "A label such as Co2 counts that element's sites, in the structure's order.", "In our tests on oxides, the gap in r²SCAN with a U missed measured ones by 0.5 eV on average, and was about as often too wide as too narrow."], "caution": "Some of these results are doubtful; see the notes after them.", "structure": {"cell": {"a": 5.601, "b": 6.883, "c": 7.301, "alpha": 97.9, "beta": 91.11, "gamma": 108.39}, "sites": [["Co", "1a", 0, 0, 0], ["Co", "2i", 0.3549, 0.5226, 0.3261], ["P", "2i", 0.0753, 0.3005, 0.6801], ["P", "2i", 0.3586, 0.6964, 0.9313], ["O", "2i", 0.0126, 0.097, 0.7457], ["O", "2i", 0.144, 0.6621, 0.4236], ["O", "2i", 0.1518, 0.4742, 0.8585], ["O", "2i", 0.2374, 0.855, 0.903], ["O", "2i", 0.3033, 0.3573, 0.5559], ["O", "2i", 0.408, 0.2904, 0.1844], ["O", "2i", 0.4304, 0.6884, 0.1297]], "relaxed_in": "r²SCAN+U (U = 2.3 eV on Co)", "starting_structure": "a calculated one from the Materials Project"}, "values": {"magnetic_order": "antiferromagnetic", "kind_of_order_is_decided_in_this_method": false, "net_moment_μB_per_formula_unit": 0.0, "site_moments_μB": {"Co2": [2.93, -2.93], "Co1": [2.6, -2.6], "O7": [0.08, -0.08], "O1": [0.03, -0.03], "O5": [0.13, -0.13], "O2": [0.15, -0.15], "O6": [0.13, -0.13]}, "list_of_orders": [{"order": "the ground state's order (spins opposed in none of the Co2–Co2 pairs at 3.09 Å, none of the Co1–Co2 pairs at 3.92 Å, all of the Co2–Co2 pairs at 4.70 Å and all of the Co1–Co2 pairs at 4.95 Å)", "energy_meV_per_magnetic_atom": -20}, {"order": "spins opposed in none of the Co2–Co2 pairs at 3.09 Å, none of the Co1–Co2 pairs at 3.92 Å, all of the Co2–Co2 pairs at 4.70 Å and none of the Co1–Co2 pairs at 4.95 Å", "energy_meV_per_magnetic_atom": -16.1}, {"order": "spins opposed in all of the Co2–Co2 pairs at 3.09 Å, none of the Co1–Co2 pairs at 3.92 Å, none of the Co2–Co2 pairs at 4.70 Å and all of the Co1–Co2 pairs at 4.95 Å", "energy_meV_per_magnetic_atom": -15.1}, {"order": "parallel spins", "energy_meV_per_magnetic_atom": 0}]}, "ground_state": {"method": "r²SCAN+U", "program": "dft", "energy_above_hull_meV_per_atom": 87}, "notes_on_the_results": {"notes": ["By their coarse meshes of k-points, the list's energies can be several meV off.", "The crystal's relaxation began in space group P1 with 42 atoms in the primitive cell, and ended within 0.03 Å of the higher symmetry of space group P-1.", "Another structure of this formula, one from the Materials Project in space group P2_1/c, lies 46 meV per atom below the crystal.", "Spins are parallel out to 3.94 Å, and opposed in all of the Co2–Co2 pairs at 4.71 Å and in all of the Co1–Co2 pairs at 4.95 Å. The spins form alternating (1 0 −1) layers, 4.4 Å apart.", "This is the lowest state found from 28 collinear starts. The list's distances and energies, per Co, are from rougher runs with fewer k-points, on the structure relaxed from parallel spins. With the two compared states relaxed and with the full k-points, this state lies 21 meV per Co below parallel spins. The list leaves out further states, from −13.9 up.", "The electrons with a U may settle in several states, and this is the lowest that a search found in this cell."]}}